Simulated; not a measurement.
{"formula": "Y3RuSi3", "space_group": "Pnma", "property": "orbital make-up of the electronic states", "method": {"name": "r²SCAN, with Löwdin's projections of the states", "program": "our DFT code", "known_error": "In our tests on 61 crystals, our DFT code and VASP agreed within 0.05 eV on a centre and 1 point on a share nine times in ten, but another choice of orbitals often changes a share by 10 to 60% of itself, and typically moves a centre by 0.1 eV, or by 0.3 for an early metal's d and 0.7 for a metal's p."}, "notes": ["Our DFT code projects the states on free atoms' orbitals, made orthogonal by Löwdin's method, and our own script averages over energy, so counts and shares are approximate.", "A shell's centre is the mean energy of the middle 80% of its filled states, over all its element's atoms, and its marks are the means around their 10% and 90% points. Its count includes its share of the bonds, so a formally empty shell has one too.", "Energies are from the Fermi level, and states are counted down to −12 eV, or −17 for Y 4d and Si 3p. A shell may have gaps between its marks, so its centre is a mean and needn't be a level. Weight in a distant band can pull a mark far out, and the centre too.", "Densities of states are of both spins, and are converged to about 5%, except beside narrow peaks and in dips. Those at the Fermi level are averaged over about 0.1 eV, so beside a steep edge they take in its tail.", "The rest of the states lies in shells that aren't named, such as most elements' outer s, or in no orbital, as between the atoms. Most metals' empty p shells aren't projected on, so their neighbours' counts and shares take in part of that weight.", "The d shell of Y is wide enough to take in part of the neighbours' states, so its weight in the filled states and at the Fermi level can be too high."], "caution": "The crystal's structure or ground state is in some doubt; see the notes after the results.", "structure": {"cell": {"a": 12.417, "b": 4.202, "c": 10.714}, "sites": [["Y", "4c", 0.0227, 0.25, 0.1182], ["Y", "4c", 0.1046, 0.25, 0.4199], ["Y", "4c", 0.3008, 0.25, 0.1641], ["Ru", "4c", 0.1821, 0.25, 0.8883], ["Si", "4c", 0.0421, 0.25, 0.7032], ["Si", "4c", 0.3207, 0.25, 0.5064], ["Si", "4c", 0.3416, 0.25, 0.7485]], "relaxed_in": "r²SCAN", "starting_structure": "a guess, made by putting other elements into another crystal's structure, and relaxing or resizing it with learned potentials"}, "values": {"filled_shells": {"Y 4d": {"electrons_per_atom": 2.1, "centre_eV": -2.18, "lower_mark_eV": -6.8, "upper_mark_eV": -0.3}, "Ru 4d": {"electrons_per_atom": 7.5, "centre_eV": -2.07, "lower_mark_eV": -3.9, "upper_mark_eV": -0.6}, "Si 3p": {"electrons_per_atom": 2.9, "centre_eV": -2.74, "lower_mark_eV": -5.3, "upper_mark_eV": -0.9}}, "states_at_the_fermi_level_per_eV_per_atom": 0.41, "mean_states_per_eV_per_atom_in_ranges_from_the_fermi_level": {"−1.5 to 0 eV": 0.72, "−0.3 to 0 eV": 0.59, "0 to 0.3 eV": 0.31, "0 to 1.5 eV": 0.46}, "shares_at_the_fermi_level_percent": {"Y 4d": 48, "Ru 4d": 24, "Si 3p": 20, "the rest": 9}, "states_at_the_fermi_level_per_eV_per_atom_of_its_element": {"Y 4d": 0.46, "Ru 4d": 0.7, "Si 3p": 0.19}}, "ground_state": {"method": "r²SCAN", "program": "our DFT code", "energy_above_hull_meV_per_atom": 37, "magnetic_order": "none"}, "notes_on_the_results": {"notes": ["Within 1.5 eV of the Fermi level the density of states, per eV and atom and averaged over about 0.1 eV, is highest (0.97) at −1.25 eV. Within 1.5 eV of the Fermi level it is lowest (0.27) at +0.20 eV.", "The remaining notes are on the crystal's structure and ground state.", "The crystal lies 37 meV per atom above another structure of this formula, one from Alexandria in space group C2/m."]}, "run_times": {"this_property": ["Our DFT code, r²SCAN single point with density of states (28 atoms, 108 k-points, 576-point k-mesh for the density of states): 61 s on 16 vCPUs (AMD EPYC)."]}}